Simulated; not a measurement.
{"formula": "Sr2Ir2In3Sn", "space_group": "Cm", "property": "Mössbauer parameters", "of": {"nucleus": "119Sn"}, "method": {"name": "r²SCAN", "program": "dft", "known_error": "In our tests its isomer shifts missed 27 measured ones by 0.12 mm/s on average, and its splittings were typically a quarter off, and too large for tin(II)."}, "notes": ["The parameters are for atoms at rest. Velocities are for the γ ray of 23.87 keV. The splitting has the sign of eQVzz, for the excited level's tabulated quadrupole moment Q of −132 mb (Stone, IAEA, INDC(NDS)-0833, 2021).", "The isomer shift is against CaSnO₃ or SnO₂, from the density at the nucleus by a straight line that is fitted to the measured shifts of 27 sites. How well it ranks similar crystals hasn't been tested.", "Spin–orbit coupling is left out, which can move the gradients at and beside Ir, In and Sn. In our tests it moved some heavy elements' by next to nothing, and Bi's in Bi₂Se₃ by over half."], "structure": {"cell": {"a": 11.176, "b": 4.417, "c": 7.883, "beta": 90.48}, "sites": [["Sr", "2a", 0, 0, 0], ["Sr", "2a", 0.1194, 0, 0.5013], ["Ir", "2a", 0.2758, 0, 0.9915], ["Ir", "2a", 0.8404, 0, 0.5041], ["In", "2a", 0.3999, 0, 0.3008], ["In", "2a", 0.4061, 0, 0.6927], ["In", "2a", 0.7177, 0, 0.197], ["Sn", "2a", 0.7188, 0, 0.8039]], "relaxed_in": "r²SCAN", "starting_structure": "a calculated one from the Open Quantum Materials Database"}, "values": {"sites": {"Sn": {"isomer_shift_mm_per_s": 1.79, "quadrupole_splitting_mm_per_s": -1.09, "Vzz_1e21_V_per_m2": 13.0, "asymmetry": 0.24, "Vzz_axis": "along a"}}}, "ground_state": {"method": "r²SCAN", "program": "dft", "energy_above_hull_meV_per_atom": 0, "magnetic_order": "none"}, "notes_on_the_results": {"notes": ["By Löwdin's projections, Sn's valence shell holds 1.29 s and 2.65 p electrons, of which the p orbital along the axis of Vzz holds 0.84 electrons, and the two across it 0.91 each on average. These counts move charge from anions to cations, so they compare only between sites with like neighbours, and to about 0.03 electron. In our tests an imbalance of under 0.2 electron followed the gradient poorly. In a few test crystals an s electron was worth about +3.6 mm/s of shift, and a p electron −0.4."]}, "run_times": {"this_property": ["r²SCAN single point with electric field gradients, 2 runs (8 atoms): 28 s (960 k-points) and 55 s (2,160 k-points) on 16 vCPUs (AMD EPYC).", "r²SCAN single point (8 atoms, 540 k-points): 25 s on 16 vCPUs (AMD EPYC).", "Together these used 29 vCPU-minutes."]}}